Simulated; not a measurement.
{"formula": "FePd", "space_group": "P4/nmm", "property": "relaxed structure and formation energy", "method": {"name": "r²SCAN", "program": "dft", "known_error": "On magnetic metals in our tests, it missed measured formation enthalpies by 0.08 eV per atom and volumes by 2% on average. Its competing phases and elements may have used any of our builds. Put on one zero, their energies agreed within 0.13 meV per atom in nine of ten, but about one magnetic run in fifty ended in another state."}, "notes": ["A learned potential took the relaxation's first steps, and DFT finished it. No distortion of lower symmetry was looked for, except any that an order of spins or orbitals brings, so the crystal may be unstable against one.", "The hull is built from a list of measured and predicted phases of these elements, in the same method. Most of those were relaxed by a learned potential and then loosely by DFT, which in a few left the potential's cell as it was.", "In our tests the cohesive energies of 22 transition metals missed by 0.4 eV per atom on average, and a compound carries its elements' errors in proportion.", "The states at the Fermi level are averaged over about 0.1 eV.", "The formation energy is relative to ferromagnetic bcc Fe and fcc Pd (ferromagnetic in r²SCAN, unlike the real metal; the moments lower that metal by about 10 meV per Pd atom).", "r²SCAN puts the magnetic metals Cr, Fe and Co too low in energy beside many of their compounds, so one that has been made can seem unstable, most of all where that element is among its competing phases. In our tests, the formation energies of CoSb, Co₂P, Zr₂Co, HfCo₂, FeGe, FeSi and Cr₃Si lay about 0.1 to 0.2 eV per atom above measured ones, but those of Pt's alloys with Cr or Fe (CrPt₃, FePt, FePt₃ and Fe₃Pt) lay about as far below.", "r²SCAN can give a metal moments that are too large, or that the real one lacks, and can choose the wrong order."], "caution": "Some of these results are doubtful; see the notes after them.", "values": {"formation_energy_eV_per_atom": -0.116, "energy_above_hull_meV_per_atom": 8, "cohesive_energy_eV_per_atom": 4.5, "band_gap_eV": 0.0, "states_at_fermi_level_per_eV_per_atom": 0.61, "unenhanced_sommerfeld_coefficient_mJ_per_K2_per_mol_of_atoms": 1.45, "density_g_per_cm3": 9.82, "volume_Å3_per_atom": 13.73, "magnetic_order": "ferromagnetic", "kind_of_order_is_decided_in_this_method": true, "net_moment_μB_per_formula_unit": 3.39, "dimensions_of_bonding": 3, "is_polar": false, "nearest_neighbours_Å": {"Fe–Fe": 2.53, "Fe–Pd": 2.57}, "neighbours": {"Fe": "8 Fe (4 at 2.53 and 4 at 2.86 Å) and 4 Pd at 2.57 Å", "Pd": "4 Fe at 2.57 Å and 8 Pd (4 at 2.85 and 4 at 2.86 Å)"}, "lowest_mixture_of_other_formulas": [{"formula": "FePd2", "space_group": "I4/mmm", "share_of_atoms": 0.6, "formation_energy_eV_per_atom": -0.161, "structure_is_from": "Alexandria"}, {"formula": "Fe3Pd", "space_group": "P4/nmm", "share_of_atoms": 0.4, "formation_energy_eV_per_atom": -0.07, "structure_is_from": "our own calculations"}], "energy_above_that_mixture_meV_per_atom": 8}, "measured": ["Measured on FePd (disordered fcc, Fm-3m): saturation moment per atom 1.5 μB (298 K, atomically disordered).", "Measured on Fe0.5Pd0.5 (alloy, Fm-3m): saturation moment per atom 1.604 μB.", "Measured on Fe0.5Pd0.5 (alloy, Fm-3m): saturation moment per atom 1.586 μB."], "structure": {"origin_choice": 2, "cell": {"a": 2.861, "c": 6.707}, "sites": [["Fe", "2c", 0.25, 0.25, 0.1132], ["Pd", "2c", 0.25, 0.25, 0.6493]], "relaxed_in": "r²SCAN", "before_relaxation": {"source": "a calculated one from the Alexandria database", "space_group": "Pmmn", "origin_choice": 2, "cell": {"a": 2.761, "b": 3.551, "c": 5.666}, "sites": [["Fe", "2a", 0.25, 0.25, 0.1192], ["Pd", "2a", 0.25, 0.25, 0.644]]}}, "notes_on_the_results": {"notes": ["The crystal's relaxation moved far from the starting structure.", "The crystal's relaxation began in space group Pmmn with 4 atoms in the primitive cell, and ended within 0.03 Å of the higher symmetry of space group P4/nmm.", "Another structure of this formula, one from the Materials Project in space group P4/mmm, lies 1 meV per atom below the crystal, which counts as a tie, and has nearly the same volume."]}, "run_times": {"relaxation_and_ground_state": ["The learned potential PET-OMat, first guess at the structure, which DFT may not use (4 atoms): 13 s on 4 vCPUs (AMD EPYC).", "r²SCAN single point, 17 runs: from 5 s (4 atoms, 150 k-points, spin-polarised) to 21 s (8 atoms, 384 k-points, spin-polarised, light settings) on 4 vCPUs (AMD EPYC), summing to 3.2 min.", "r²SCAN single point, 8 runs (spin-polarised): from 7 s (8 atoms, 384 k-points, light settings) to 23 s (16 atoms, 256 k-points, light settings) on 16 vCPUs (AMD EPYC), summing to 1.7 min.", "r²SCAN relaxation, 7 runs (spin-polarised): from 11 s (4 atoms, 700 k-points, 10 steps) to 30 s (8 atoms, 1,944 k-points, 6 steps) on 16 vCPUs (AMD EPYC), summing to 2.1 min.", "r²SCAN single point with band energies (4 atoms, 3,888 k-points, bands at 337 k-points, spin-polarised): 11 s on 16 vCPUs (AMD EPYC).", "Together these used 78 vCPU-minutes."]}}